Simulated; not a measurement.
{"formula": "Li2MoO4", "space_group": "R-3", "property": "relaxed structure and ground state", "method": {"name": "vdW-DF3-opt2", "program": "VASP 6.6.1", "in_general": "The crystal is relaxed with density functional theory in VASP, a plane-wave PAW code, using vdW-DF3-opt2, a nonlocal van der Waals functional, with spin. DFT starts from a learned potential's guess (PET-MAD or PET-OMat) where that lies near the starting structure, and from the starting structure too where the guess goes far. A few collinear magnetic orders are tried wherever a moment survives, and the relaxation keeps the starting symmetry unless such an order lowers it. All this is at 0 K, for perfectly ordered crystals, without zero-point energy, spin–orbit coupling or a Hubbard U. VASP gives the energies, forces and stresses, and our own optimiser moves the atoms and the cell, with the stress corrected for the finite cutoff."}, "values": {"volume_Å3_per_atom": 13.51, "density_g_per_cm3": 3.05, "formation_energy_eV_per_atom": -2.317, "band_gap_eV": 4.33, "least_direct_gap_eV": 4.37, "magnetic_order": "none"}, "structure": {"cell": {"a": 14.334, "c": 9.567}, "sites": [["Li", "18f", 0.0191, 0.2114, 0.4142], ["Li", "18f", 0.023, 0.2138, 0.0846], ["Mo", "18f", 0.0192, 0.2147, 0.7494], ["O", "18f", 0.0012, 0.3284, 0.7484], ["O", "18f", 0.0876, 0.2135, 0.5949], ["O", "18f", 0.0895, 0.2148, 0.9033], ["O", "18f", 0.098, 0.2089, 0.2498]], "relaxed_in": "vdW-DF3-opt2", "starting_structure": "a measured one from the Crystallography Open Database", "before_relaxation": {"space_group": "R-3", "cell": {"a": 14.318, "c": 9.576}, "sites": [["Li", "18f", 0.0194, 0.2117, 0.4139], ["Li", "18f", 0.0242, 0.2136, 0.0851], ["Mo", "18f", 0.0193, 0.2151, 0.7494], ["O", "18f", 0.0019, 0.3283, 0.7487], ["O", "18f", 0.0875, 0.2138, 0.5965], ["O", "18f", 0.0889, 0.2145, 0.9019], ["O", "18f", 0.0996, 0.2098, 0.2502]]}}, "measured": ["Measured at 150 K: a = 14.318 Å and c = 9.576 Å (Yip et al., Dalton Transactions, 2009; COD 7024042). The relaxed volume is 0.1% larger. In the measured cell, the relaxed fractional coordinates put every atom within 0.02 Å of its measured place."], "notes_on_the_results": {"notes": ["Relaxed Li₂MoO₄: space group R-3, 42 atoms in the primitive cell, 13.51 Å³ per atom, 3.05 g/cm³", "Neighbours: Li1 and Li2 have 4 O at 1.93 to 1.98 Å [LiO₄ tetrahedron, angles 101 to 116°]. Mo has 4 O (1 at 1.77 and 3 at 1.78 Å) [MoO₄ tetrahedron]. O1, O2, O3 and O4 have 1 Mo at 1.77 to 1.78 Å and 2 Li at 1.93 to 1.98 Å. The shortest Li–Li distance is 3.15 Å and Li–Mo 3.21 Å.", "Formation energy: −2.317 eV per atom, from bcc Li (space group Im-3m), bcc Mo (space group Im-3m) and O₂ molecules.", "Magnetism: no moments survive from a start with parallel spins.", "Band gap (vdW-DF3-opt2): 4.33 eV, indirect, from Γ to a point near the zone-boundary point k = (1, 0, 0). The least direct gap is 4.37 eV, at a point near k = (0.02, 0.87, 0.01). Here k is in the reciprocal axes of the conventional cell."]}, "run_times": {"this_calculation": ["The learned potential PET-MAD, first guess at the structure, which DFT may not use (42 atoms): 11 s on 4 vCPUs (AMD EPYC).", "VASP, vdW-DF3-opt2 single point, 2 runs (42 atoms): 4.4 min (54 k-points) and 4.8 min (2×2×2 k-mesh, spin-polarised, light settings) on 32 vCPUs.", "The learned potential PET-OMat, finite-difference Hessian to precondition DFT's relaxation (42 atoms): 13 s on 4 vCPUs (AMD EPYC).", "VASP, vdW-DF3-opt2 relaxation (42 atoms, 2×2×2 k-mesh, 3 steps): 2.3 min on 32 vCPUs (AMD EPYC).", "VASP, vdW-DF3-opt2 single point with band energies (42 atoms, 3×3×3 k-mesh, bands at 90 k-points): 10 min on 32 vCPUs (AMD EPYC).", "Together these used 12 vCPU-hours."]}}